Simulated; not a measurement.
{"formula": "RbLuF4", "space_group": "Cmcm", "property": "band gap", "method": {"name": "HSE06, without phonons or spin–orbit coupling, but for the values that name the coupling", "program": "dft"}, "notes": ["The change that spin–orbit coupling makes to the gap is from HSE06 made self-consistent with it.", "The remaining notes are on the crystal's structure and ground state.", "r²SCAN puts Lu's filled 4f levels above fluorine's 2p band, so a fluoride's gap can be too narrow in r²SCAN. In our tests two Lu fluorides' gaps lay 1.2 to 1.3 eV under those with Y in place of Lu, against 0.2 to 0.3 in HSE06."], "caution": "The crystal's structure or ground state is in some doubt; see the notes after the results.", "structure": {"cell": {"a": 4.297, "b": 13.196, "c": 8.297}, "sites": [["Rb", "4c", 0, 0.2688, 0.25], ["Lu", "4a", 0, 0, 0], ["F", "4b", 0, 0.5, 0], ["F", "4c", 0, 0.0429, 0.25], ["F", "8f", 0, 0.1545, 0.5579]], "relaxed_in": "r²SCAN", "starting_structure": "a calculated one, made by putting other elements into a structure from the Materials Project or the Crystallography Open Database and relaxing it with the learned potential PET-OMat"}, "values": {"band_gap_eV": 8.14, "gap_type": "direct", "valence_top_at": "Γ", "conduction_bottom_at": "Γ", "least_direct_gap_eV": 8.14, "band_gap_with_spin_orbit_eV": 8.05, "least_direct_gap_with_spin_orbit_eV": 8.05}, "ground_state": {"method": "r²SCAN", "program": "dft", "energy_above_hull_meV_per_atom": 53, "band_gap_eV": 6.18, "magnetic_order": "none"}, "notes_on_the_results": {"notes": ["The remaining notes are on the crystal's structure and ground state.", "Another structure of this formula, one built by analogy with a form of RbCeF₄, in space group Pnma, lies 18 meV per atom below the crystal."], "on_the_method": {"known_error": "In our tests on 19 halides to which it gave over 6 eV, HSE06 was 2 eV narrower than the measured gap on average."}}, "run_times": {"this_property": ["HSE06 single point with band energies (12 atoms, 36 k-points, bands at 3 k-points): 32 s on 16 vCPUs (Intel Xeon).", "r²SCAN+SOC single point with band energies (12 atoms, 45 k-points, with a search for the band edges over many further k-points): 6 s on 16 vCPUs (AMD EPYC).", "HSE06+SOC single point (12 atoms, 36 k-points): 48 s on 16 vCPUs (AMD EPYC).", "Together these used 23 vCPU-minutes."]}}